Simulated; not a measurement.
{"reaction": "[TeO(OH)₅]⁻ + C₆H₆O₂ ⇌ [TeO(C₆H₄O₂)(OH)₃]⁻ + 2 H₂O", "what": "Exchange of hydroxide, oxide or water for C₆H₆O₂, to give Te(VI) with 1 × catecholate, at a net charge of −1", "ligand": {"name": "catecholate", "as_a_neutral_molecule": "C₆H₆O₂", "SMILES_without_its_movable_protons,_and_with_its_donors_numbered": "[O-:1]c1ccccc1[O-:2]"}, "about": "An equilibrium in water at 25 °C and infinite dilution, of the sort that decides what wet etches, cleans and polishes dissolve and keep in solution. A complex here has one central atom, and is given in its lowest form found, with whatever number of bound waters that has. Ions and ligands are crossed to fill series, so many of these species would really precipitate, polymerise or react further, or form too slowly to be seen, and none of that is considered.", "series": ["Exchange of hydroxide, oxide or water for C₆H₆O₂, to give M(VI) with 1 × catecholate, at a net charge of −1", "Exchange of hydroxide, oxide or water for L, with a charge of 0, to give Te(VI) with 1 × L, at a net charge of −1", "Exchange of hydroxide, oxide or water for C₆H₆O₂, to give Te(VI) with n × catecholate, at a net charge of −1", "Exchange of hydroxide, oxide or water for C₆H₆O₂, to give Te(VI) with 1 × catecholate, at a net charge of q"], "method": {"solvent": "There are two models of the water, both inside a continuum. The fuller one gives each solute 12 explicit outer waters, beyond any that are bound to its centre. The other has no outer waters. The continuum has no hydrogen bonds, and hydrates small or highly charged ions too weakly, so without outer waters a reaction that neutralises charge is often too favourable by many powers of ten.", "structures": "The learned potential OrbMol-v2, with a cheap continuum and corrections from DFT, searched the number of bound waters, the donors, the protons' places, the shape and the conformation. The lowest forms were then relaxed in B3LYP-D4 by PySCF, in C-PCM water with SMD's radii, with def2-SVP on H to F, def2-TZVP on heavier atoms (less the main groups' f functions), and diffuse functions on N, chalcogens and halogens. They were ranked by their free energy in ωB97M-V, the main method, less 8 kJ/mol for each bound water, which is our estimate of its gain from outer waters. The lowest was given outer waters, as were any close second and any likely form with one or two more bound waters, which may last only among outer ones. The lowest of those was then taken, by that method and the potential's vibrations, or by DFT's own where those were in doubt. It's used in every method. The model with no outer waters uses the form from which that cluster was begun, which needn't be its own lowest. Except under its clusters, a species is described below as it is with no outer waters.", "outer_waters": "The learned potential searched about 250 arrangements of the outer waters on that form, and B3LYP-D4 relaxed the whole of the likeliest cluster in which the solute keeps its protons and ligands. Its vibrations are from one-sided differences of DFT's forces, less the potential's estimate of their anharmonic error. A solute X has the chemical potential of X(H₂O)₁₂, less that of (H₂O)₁₂ at a twelfth of the liquid's concentration. One minimum so stands for the liquid's many arrangements. Bound waters may come off as it relaxes, which leaves more than 12 outer ones, and those further ones are subtracted at water's own chemical potential. The solute's conformation isn't searched again among the waters, so it may keep an inner hydrogen bond that they would really open. A free ligand, or an ion with only water's ligands, usually has the mean of two or three independent searches. Any CCSD(T) value with outer waters is ωB97M-V's, plus what CCSD(T) changes in the reaction without them, in which each proton is for this counted as H₃O⁺ less H₂O. There is none if a species has another form among the waters.", "free_energies": "All methods share the terms for nuclear motion: a rigid rotor with B3LYP-D4's unscaled harmonic vibrations, from differences of its forces, with Grimme's free-rotor entropy for modes under about 100 cm⁻¹. Small imaginary wavenumbers, which waters' nearly free turns often give, count as real. The terms include the spin's multiplicity and the symmetry number, which for a complex and its clusters is that of its donors on the nearest ideal polyhedron, halved if it's chiral and its ligand isn't. A linear complex has the whole molecule's, if that is larger. Other forms, conformers and orbital degeneracy aren't counted. Solutes are at 1 mol/L, and water is the pure liquid.", "energies": "Final energies are single points by PySCF, in the def2-TZVPD basis with density fitting, in SMD's continuum of water at 25 °C, with SMD18's radii for Br and I and at least 2 Å for each metal. Elements past Kr have def2's scalar-relativistic core potentials, and there is no other relativity, no spin–orbit coupling and no counterpoise correction. The second continuum is C-PCM, with 1.2 times the van der Waals radii (1.32 Å for H, and at least 2.4 Å for metals) and no surface tensions. The values in a vacuum are on the same structures. There most ions with two or more negative charges don't bind their last electrons, which only the basis holds in. CCSD(T) is a composite estimate of its basis limit in a vacuum, with ωB97M-V's solvation energy added: Hartree–Fock in quadruple zeta, MP2's correlation extrapolated from triple and quadruple zeta (both by PySCF), and Psi4's DLPNO-CCSD(T) less its local MP2 in triple zeta, with its normal cut-offs, but for a tight one on pairs and looser ones on triples. The bases are jun-cc-pV(n+d)Z for H, B to F and Al to Cl, cc-pwCVnZ for the d block, and aug-cc-pwCVnZ less its highest diffuse shell for the heavier p block, with core potentials from Cu on. The d block's outer cores and the heavier p block's d shells are correlated, and other cores are frozen. On 14 small reactions of ours, the local approximation was 0.014 eV (0.6% of their mean size) from canonical CCSD(T) on average, and at most 0.04 eV (3%), and bound every complex a little too weakly.", "water": "With outer waters, a water molecule's chemical potential is the step from (H₂O)₁₂ to (H₂O)₁₃, by the means of about 16 searches of each. Without them, it's that of one molecule in the continuum, at 55.34 mol/L.", "properties": "Charges, spins and Wiberg's bond orders are of ωB97M-V's orbitals in SMD, in intrinsic atomic orbitals that are built on the free atoms' Hartree–Fock orbitals. The frontier levels are that calculation's too, where the lowest empty one is often a diffuse state, and the dipole is about the centre of mass.", "tests": "Of 464 species that were searched again with twice the starts, 13 came out over 14 kJ/mol lower with outer waters, which is 2.5 powers of ten in a constant, and 13 as much higher. The largest fall was 25 kJ/mol. Of 925 searches of outer waters on ions that had several, 1 ended over 25 kJ/mol above their middle one, or the lower of two. Such a stray is left out, but wouldn't be noticed in a complex with a ligand, which nearly always has only one. In 189 reactions with no outer waters, ωB97M-V/def2-QZVPPD was 2.9 kJ/mol from the main method on average (4.2% of their free energies' mean size). In 189 reactions with no outer waters, ωB97M-V by Psi4 was 0.9 kJ/mol from the main method on average (1.3% of their free energies' mean size).", "runs": "The runs below include those on rival forms, whose warnings needn't apply to the forms that are used."}, "results": [{"model": "with 12 outer waters", "equation": "[TeO(OH)₅]⁻ + C₆H₆O₂ ⇌ [TeO(C₆H₄O₂)(OH)₃]⁻ + 2 H₂O", "known_error": "We found too few measured constants of this sort to check it. As a rough guide, this is the check of our binding constants. Against 553 binding constants that were measured, or follow from measured constants, ωB97M-V's values with 12 outer waters were 2.5 powers of ten off on average (50% of their mean size), with a mean error of +1.8.", "scatter": "Independent searches of one solute's outer waters scatter by about 6 kJ/mol, which here is a standard deviation of about 1.3 in the value.", "log₁₀ K of exchange": {"ωB97M-V": 3.6, "PBE0-D3(BJ)": 5.0, "r²SCAN-D4": 4.0, "CCSD(T)": 5.1}, "agreement": "The 4 methods agree in sign, and span 1.5, or 42% of ωB97M-V's value. They share the structures and the model of the water, whose errors aren't in that spread."}, {"model": "with no outer waters", "equation": "[TeO(OH)₅]⁻ + C₆H₆O₂ ⇌ [TeO(C₆H₄O₂)(OH)₃]⁻ + 2 H₂O", "known_error": "We found too few measured constants of this sort to check it. As a rough guide, this is the check of our binding constants. Against 553 binding constants that were measured, or follow from measured constants, ωB97M-V's values with no outer waters were 9.3 powers of ten off on average (185% of their mean size), with a mean error of +9.3.", "log₁₀ K of exchange": {"ωB97M-V": 5.1, "PBE0-D3(BJ)": 5.5, "r²SCAN-D4": 5.8, "LC-ωPBE-D3(BJ)": 5.4, "CCSD(T)": 6.5}, "agreement": "The 5 methods agree in sign, and span 1.4, or 27% of ωB97M-V's value. They share the structures and the model of the water, whose errors aren't in that spread.", "in_another_continuum": {"ωB97M-V in C-PCM": 6.0}}], "free_energy's_parts_kJ_per_mol": {"ωB97M-V energy in a vacuum": -55.4, "ωB97M-V SMD solvation": 39.0, "B3LYP-D4 nuclear motion, with spin and symmetry": -12.7, "total with no outer waters": -29.1, "ωB97M-V change to the model with outer waters": 8.5, "total with 12 outer waters": -20.6}, "species": [{"species": "[TeO(OH)₅]⁻", "spin": "singlet", "coordination_number": 6, "shape": "octahedral", "opposite_each_other": ["O and OH", "OH and OH", "OH and OH"], "bonds_to_the_centre": [{"donor": "O", "B3LYP-D4_lengths_Å": [1.851], "ωB97M-V_bond_orders": [0.93]}, {"donor": "OH", "B3LYP-D4_lengths_Å": [1.999, 1.999, 2.008, 2.012, 2.021], "ωB97M-V_bond_orders": [0.56, 0.56, 0.55, 0.54, 0.54]}], "ωB97M-V_charges_e": {"Te": 2.78, "OH, on average": -0.52, "O": -1.17}, "most_positive_proton": {"on": "O", "ωB97M-V_charge_e": 0.404, "B3LYP-D4_bond_length_Å": 0.974}, "ωB97M-V_levels_eV": {"highest filled": -10.301, "lowest empty": -0.011}, "ωB97M-V_dipole_D": 10.99, "ωB97M-V_SMD_solvation_energy_kJ_per_mol": -340.0, "CCSD_T1_diagnostic": 0.016, "B3LYP-D4_zero_point_energy_kJ_per_mol": 181.6, "symmetry_number": 4, "searched": {"relaxations by the learned potential": 264, "constitutions ranked by DFT": 10, "forms that DFT began to relax": 6}, "its_clusters_with_outer_waters": [{"hydrogen_bonds_given_to_the_outer_waters": 5, "hydrogen_bonds_taken_from_them": 8, "ωB97M-V_charge_on_them_e": -0.22, "B3LYP-D4_bonds_to_the_centre_Å": {"O": [1.887], "OH": [1.968, 1.979, 1.999, 2.007, 2.013]}, "ωB97M-V_chemical_potential_less_that_with_no_outer_waters_kJ_per_mol": -8.5}, {"hydrogen_bonds_given_to_the_outer_waters": 5, "hydrogen_bonds_taken_from_them": 8, "ωB97M-V_charge_on_them_e": -0.25, "B3LYP-D4_bonds_to_the_centre_Å": {"O": [1.888], "OH": [1.976, 1.988, 1.989, 1.99, 2.001]}, "ωB97M-V_chemical_potential_less_that_with_no_outer_waters_kJ_per_mol": -16.5}, {"hydrogen_bonds_given_to_the_outer_waters": 4, "hydrogen_bonds_taken_from_them": 7, "ωB97M-V_charge_on_them_e": -0.25, "B3LYP-D4_bonds_to_the_centre_Å": {"O": [1.877], "OH": [1.972, 1.984, 1.988, 2.008, 2.011]}, "ωB97M-V_chemical_potential_less_that_with_no_outer_waters_kJ_per_mol": -9.2}]}, {"species": "C₆H₆O₂", "spin": "singlet", "the_ligands'_movable_protons_are_on": {"phenolic O": 2}, "most_positive_proton": {"on": "O", "ωB97M-V_charge_e": 0.426, "B3LYP-D4_bond_length_Å": 0.97}, "ωB97M-V_most_negative_donor's_charge_e": -0.57, "ωB97M-V_levels_eV": {"highest filled": -8.312, "lowest empty": 1.026}, "ωB97M-V_dipole_D": 3.54, "ωB97M-V_SMD_solvation_energy_kJ_per_mol": -33.1, "CCSD_T1_diagnostic": 0.0114, "B3LYP-D4_zero_point_energy_kJ_per_mol": 284.4, "symmetry_number": 1, "searched": {"relaxations by the learned potential": 132, "constitutions ranked by DFT": 1, "forms that DFT began to relax": 2}, "its_clusters_with_outer_waters": [{"hydrogen_bonds_given_to_the_outer_waters": 2, "hydrogen_bonds_taken_from_them": 3, "ωB97M-V_charge_on_them_e": 0.05, "ωB97M-V_chemical_potential_less_that_with_no_outer_waters_kJ_per_mol": 5.6}, {"hydrogen_bonds_given_to_the_outer_waters": 2, "hydrogen_bonds_taken_from_them": 3, "ωB97M-V_charge_on_them_e": 0.03, "ωB97M-V_chemical_potential_less_that_with_no_outer_waters_kJ_per_mol": 10.7}, {"hydrogen_bonds_given_to_the_outer_waters": 2, "hydrogen_bonds_taken_from_them": 3, "ωB97M-V_charge_on_them_e": 0.04, "ωB97M-V_chemical_potential_less_that_with_no_outer_waters_kJ_per_mol": 4.7}]}, {"species": "[TeO(C₆H₄O₂)(OH)₃]⁻", "spin": "singlet", "coordination_number": 6, "shape": "octahedral", "opposite_each_other": ["O and phenolic O of C₆H₄O₂", "OH and OH", "OH and phenolic O of C₆H₄O₂"], "bonds_to_the_centre": [{"donor": "phenolic O of C₆H₄O₂", "B3LYP-D4_lengths_Å": [2.046, 2.055], "ωB97M-V_bond_orders": [0.49, 0.48]}, {"donor": "O", "B3LYP-D4_lengths_Å": [1.849], "ωB97M-V_bond_orders": [0.95]}, {"donor": "OH", "B3LYP-D4_lengths_Å": [1.982, 1.996, 2.005], "ωB97M-V_bond_orders": [0.58, 0.57, 0.56]}], "ωB97M-V_charges_e": {"Te": 2.76, "C₆H₄O₂": -1.11, "OH, on average": -0.5, "O": -1.14}, "most_positive_proton": {"on": "O", "ωB97M-V_charge_e": 0.41, "B3LYP-D4_bond_length_Å": 0.974}, "ωB97M-V_levels_eV": {"highest filled": -8.112, "lowest empty": -0.195}, "ωB97M-V_dipole_D": 4.23, "ωB97M-V_SMD_solvation_energy_kJ_per_mol": -272.4, "CCSD_T1_diagnostic": 0.0154, "B3LYP-D4_zero_point_energy_kJ_per_mol": 341.6, "symmetry_number": 1, "searched": {"relaxations by the learned potential": 352, "constitutions ranked by DFT": 25, "forms that DFT began to relax": 10}, "other_forms": [{"form": "[TeO(C₆H₅O₂)(OH)₄]⁻", "spin": "singlet", "shape": "octahedral", "donors": {"phenolic O of C₆H₅O₂": 1, "OH": 4, "O": 1}, "the_ligands'_movable_protons_are_on": {"phenolic O": 1}, "free_energy_above_it_with_no_outer_waters_kJ_per_mol": {"ωB97M-V": 26.6, "PBE0-D3(BJ)": 24.6, "r²SCAN-D4": 23.9, "LC-ωPBE-D3(BJ)": 28.9}}], "B3LYP-D4_harmonic_wavenumbers_cm⁻¹": "42 116 148 189 198 222 226 233 238 258 272 274 279 287 296 332 466 515 537 549 560 566 576 630 642 740 751 758 810 873 873 954 996 997 1004 1014 1041 1111 1146 1215 1273 1289 1367 1483 1503 1633 1643 3180 3191 3199 3204 3733 3736 3738", "B3LYP-D4_atoms_Å": "Te 0.000 0.000 0.000; O -1.646 1.040 -0.657; C -1.504 2.382 -0.523; C -2.494 3.289 -0.900; C -2.269 4.662 -0.728; C -1.064 5.120 -0.186; C -0.066 4.212 0.194; C -0.287 2.846 0.024; O 0.635 1.910 0.369; H -3.429 2.914 -1.322; H -3.045 5.373 -1.023; H -0.894 6.191 -0.053; H 0.880 4.553 0.619; O -0.670 0.109 1.877; O 0.900 0.298 -1.767; O -0.749 -1.640 -0.407; O 1.731 -0.557 0.786; H 2.387 -0.634 0.070; H 0.728 -0.483 -2.323; H -1.177 -0.702 2.060", "its_clusters_with_outer_waters": [{"hydrogen_bonds_given_to_the_outer_waters": 3, "hydrogen_bonds_taken_from_them": 8, "ωB97M-V_charge_on_them_e": -0.28, "B3LYP-D4_bonds_to_the_centre_Å": {"phenolic O of C₆H₄O₂": [2.045, 2.056], "O": [1.869], "OH": [1.95, 1.963, 2.0]}, "ωB97M-V_chemical_potential_less_that_with_no_outer_waters_kJ_per_mol": -14.1}], "the_first_cluster's_B3LYP-D4_atoms_Å": "Te 0.000 0.000 0.000; O -1.271 1.595 -0.260; C -0.622 2.788 -0.211; C -1.268 4.006 -0.419; C -0.528 5.194 -0.347; C 0.844 5.161 -0.075; C 1.497 3.938 0.129; C 0.761 2.756 0.062; O 1.327 1.535 0.252; H -2.339 4.015 -0.630; H -1.032 6.150 -0.506; H 1.415 6.090 -0.021; H 2.567 3.890 0.340; O -0.343 0.197 1.923; O 0.490 0.170 -1.932; O -1.321 -1.287 -0.306; O 1.484 -1.226 0.316; H 2.329 -0.937 -0.154; H -0.262 -0.146 -2.484; H -0.697 -0.638 2.350; O 2.724 -1.428 2.824; H 2.072 -1.349 3.558; H 2.184 -1.429 2.005; O -3.641 1.159 -1.703; H -3.279 0.464 -2.288; H -2.851 1.434 -1.193; O -3.870 -0.837 3.129; H -3.923 -0.724 2.144; H -3.839 0.064 3.485; O 0.829 -1.005 4.855; H 0.828 -0.041 4.663; H 0.035 -1.345 4.388; O 0.878 1.681 3.882; H 1.789 1.691 3.516; H 0.368 1.281 3.142; O -3.866 -0.815 0.418; H -2.912 -1.000 0.213; H -4.072 -0.081 -0.194; O -1.329 -1.886 3.274; H -2.267 -1.573 3.291; H -1.290 -2.601 2.592; O -1.083 -3.561 1.120; H -1.864 -4.096 0.913; H -1.152 -2.761 0.534; O -1.995 -0.865 -2.885; H -2.092 -1.647 -3.449; H -1.858 -1.206 -1.964; O 2.853 1.358 -2.598; H 1.943 0.999 -2.470; H 3.071 1.176 -3.524; O 3.241 1.291 2.352; H 2.662 1.398 1.571; H 3.177 0.329 2.553; O 3.774 -0.500 -0.801; H 3.554 0.170 -1.497; H 4.182 -1.238 -1.280"}], "run_times": ["a search by a learned potential (OrbMol-v2, with a cheap continuum), with single points by B3LYP-D4 in C-PCM water in PySCF, 3 runs (3 to 15 atoms): 18 to 140 s each on 8 vCPUs (AMD EPYC).", "relaxation of the likeliest forms by B3LYP-D4 in C-PCM water, in PySCF, 3 runs (12 to 23 atoms): 165 to 736 s each on 8 vCPUs (AMD EPYC).", "a search by a learned potential (OrbMol-v2, with a cheap continuum), with single points and forces by B3LYP-D4 in C-PCM water in PySCF, 3 runs (15 to 23 atoms): 111 to 859 s each on 8 vCPUs (AMD EPYC).", "relaxation of the likeliest forms by B3LYP-D4 in C-PCM water, in PySCF, 2 runs (3 to 14 atoms): 17 to 51 s each on 4 vCPUs (AMD EPYC).", "vibrations by B3LYP-D4 in C-PCM water, in PySCF, 3 runs (3 to 14 atoms): 5 to 364 s each on 4 vCPUs (AMD EPYC, Intel Xeon).", "def2-TZVPD single points in PySCF, in four functionals in SMD water, and in ωB97M-V also in C-PCM and a vacuum, 8 runs (3 to 20 atoms): 11 to 1,060 s each on 4 vCPUs (AMD EPYC, Intel Xeon).", "a search of outer waters by a learned potential (OrbMol-v2, with a cheap continuum), 7 runs (48 to 56 atoms): 789 to 1,349 s each on 32 vCPUs (AMD EPYC).", "relaxation with outer waters by B3LYP-D4 in C-PCM water, in PySCF, 7 runs (48 to 56 atoms): 470 to 1,335 s each on 16 vCPUs (AMD EPYC, Intel Xeon).", "vibrations with outer waters by B3LYP-D4 in C-PCM water, in PySCF, 15 runs (48 to 56 atoms): 1,084 to 2,591 s each on 32 vCPUs (AMD EPYC, Intel Xeon).", "def2-TZVPD single points in PySCF, in three functionals in SMD water, 6 runs (48 to 50 atoms): 753 to 996 s each on 16 vCPUs (AMD EPYC, Intel Xeon).", "def2-TZVPD single points in PySCF, in four functionals in SMD water, and in ωB97M-V also in C-PCM and a vacuum (23 atoms): 623 s on 8 vCPUs (AMD EPYC).", "vibrations by B3LYP-D4 in C-PCM water, in PySCF, 2 runs (20 to 23 atoms): 493 to 680 s each on 16 vCPUs (AMD EPYC, Intel Xeon).", "def2-TZVPD single points in PySCF, in three functionals in SMD water (56 atoms): 1,110 s on 32 vCPUs (AMD EPYC)."]}